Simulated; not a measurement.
{"formula": "NaBaZrF7", "space_group": "Pnma", "property": "lattice thermal conductivity", "of": {"temperature_K": 600}, "method": {"name": "the phonons' Boltzmann equation with three-phonon, four-phonon and isotope scattering, and wave-like tunnelling between branches, on forces from r²SCAN", "program": "The DFT code, phono3py 4.13 and FourPhonon 1.3, with our own scripts for the force constants", "known_error": "In our tests near 300 K, some in PBEsol, crystals that were too anharmonic for this method or had imaginary modes came out at 0.3 to 4 times the measured value."}, "notes": ["An element's sites are numbered in the order in which the structure lists them.", "Wavevectors q are in the reciprocal axes of the conventional cell.", "The remaining notes are on the crystal's structure and ground state.", "The gap of a halide in r²SCAN is typically 25 to 35% too narrow, by our tests."], "caution": "Some of these results are doubtful; see the notes after them.", "structure": {"cell": {"a": 9.064, "b": 5.539, "c": 11.132}, "sites": [["Na", "4c", 0.136, 0.25, 0.0543], ["Ba", "4c", 0.0278, 0.25, 0.6728], ["Zr", "4c", 0.2517, 0.25, 0.3596], ["F", "4c", 0.0203, 0.25, 0.3293], ["F", "8d", 0.0745, 0.5176, 0.8879], ["F", "8d", 0.1703, 0.0088, 0.4839], ["F", "8d", 0.2222, 0.0033, 0.2235]], "relaxed_in": "r²SCAN", "starting_structure": "a measured one from the Crystallography Open Database"}, "values": {"conductivity_W_per_m_K": null}, "ground_state": {"method": "r²SCAN", "program": "dft", "energy_above_hull_meV_per_atom": 0, "magnetic_order": "none"}, "notes_on_the_results": {"notes": ["The conductivity isn't settled, since at 600 K the calculated widths of its phonons are on average 14.3% of their frequencies, and we trust this perturbation theory only up to 8%. Without four-phonon scattering, whose calculated rates are unsure once they are so high, the mean width would be 9.0%. The fitted force constants give no imaginary phonon.", "The solution itself came to 0.91 W/(m K), as a mean over directions. That and the figures below may be far off, and count as no values. In our tests, crystals that were too anharmonic mostly came out at 0.4 to 0.9 times their measured conductivities, but CuI at 4 times. The force constants were fitted to the forces in 36 randomly displaced supercells, with Born charges found by perturbation theory with r²SCAN.", "By direction, the solution came to 0.86 W/(m K) along a, 1.17 along b and 0.70 along c.", "The heat capacity is 2.85 MJ/(m³ K). In displacements as large as classical thermal motion's, the cubic forces are 25% of the harmonic ones. The strongest bonds set that figure, which says little of a loosely held atom. Over all the modes, most of which carry little heat, the phonons' widths are on average 14.3% of their frequencies, and would be 9.0% without four-phonon scattering. Four-phonon collisions make 19% of the scattering of those that carry the heat.", "Half of the heat is carried by phonons below 52 cm⁻¹, and nine tenths below 432, in a spectrum that reaches 560. Half is carried by free paths of over 3.0 nm, in modes that hold 0.84% of the heat capacity. Half is carried by phonons that are faster than 2.2 km/s, and half by those that live longer than 1.2 ps. These medians follow whichever modes still carry the heat, so more scattering can raise them.", "By frequency, in steps of 50 cm⁻¹ from zero, the shares of the heat are 48, 27, 7, 1, 1, 1, 2, 1, 2 and 6%, with 4% above 500. By branch, counted from the lowest at each wavevector, the first 6 carry 17, 19, 16, 5, 7 and 2%, and the other 114 together 34%.", "These are the 8 modes with the largest shares of the heat on this mesh of 105 wavevectors, each with its number of equivalent wavevectors, its frequency, speed and lifetime, and their joint share: branch 3 at q = (0, 1/7, 0), ×2, 42 cm⁻¹, 4.8 km/s, 3.9 ps, 5.5%; branch 3 at q = (1/5, 0, 0), ×2, 29 cm⁻¹, 3.9 km/s, 6.1 ps, 4.6%; branch 2 at q = (1/5, 1/7, 0), ×4, 26 cm⁻¹, 2.2 km/s, 5.7 ps, 2.9%; branch 3 at q = (1/5, 1/7, 0), ×4, 52 cm⁻¹, 4.2 km/s, 1.5 ps, 2.7%; branch 4 at q = (0, 0, 1/3), ×2, 41 cm⁻¹, 3.6 km/s, 2.5 ps, 2.6%; branch 2 at q = (1/5, 1/7, 1/3), ×8, 39 cm⁻¹, 2.3 km/s, 2.3 ps, 2.5%; branch 5 at q = (1/5, 1/7, 1/3), ×8, 62 cm⁻¹, 3.5 km/s, 0.92 ps, 2.3%; branch 1 at q = (1/5, 1/7, 1/3), ×8, 32 cm⁻¹, 2.2 km/s, 2.3 ps, 2.2%. The modes nearest Γ also stand for the longer waves that the mesh misses, so their shares, and those of the lowest frequencies, depend on the mesh. The four-phonon rates are sampled at random, so the lifetime and share of a mode that is scattered mostly that way can be far off.", "It would be 12% higher without four-phonon scattering, the same with one isotope of each element, and the same by relaxation times, which treat every collision as resisting the flow. Tunnelling between modes gives 55% of it, or 0.50 W/(m K), which is left out of the shares of the heat above. Our own correction for the longest sound waves, which phono3py's mesh samples poorly, gives 7% of the conductivity. In grains of 100 nm, whose walls scatter every phonon, it is 0.88 W/(m K), or 97% as much. That includes 0.50 W/(m K) of tunnelling, which was calculated again with the walls' scattering added to the modes' widths. Of the heat in those grains, tunnelling aside, half is carried below 52 cm⁻¹ and nine tenths below 449, and the lowest three branches carry 49%. With tunnelling, the conductivity within such a grain is 0.83 W/(m K) along a, 1.14 along b and 0.69 along c. Tunnelling isn't calculated again for the mean values without four-phonon scattering and with one isotope of each element, but is held at 0.50 W/(m K).", "By the fitted force constants, the lowest optical mode at Γ is 46 cm⁻¹, moving the atoms mostly along b, with 41% of its kinetic energy on Ba, 34% on F (18% on F4) and 24% on Zr; and the lowest mode of the waves that double the cell, at q = (0, 0, 1/2), is 30 cm⁻¹, moving the atoms mostly along b, with 37% of its kinetic energy on Ba, 34% on F (11% on F4 and 10% on F2) and 24% on Zr. Under 40 cm⁻¹ the fit can be off by tens of cm⁻¹, and can hide a weak instability. A mode can be low because its atoms are heavy, so these shares needn't show which atom is held most loosely.", "At 600 K its phonons are strongly damped. Heat then also shifts their frequencies, which is left out, and can change the value by a third or more.", "A separate calculation of its harmonic spectrum, by frozen waves, found no imaginary mode at its own wavevectors."]}, "run_times": {"this_property": ["Drawing of randomly displaced supercells: 3 s on 4 vCPUs (Intel Xeon).", "r²SCAN single point, 40 runs: from 8 s (120 atoms, 2 k-points) to 53 s (200 atoms, 4 k-points) on 16 vCPUs (AMD EPYC), summing to 14 min.", "r²SCAN DFPT permittivity and Born charges with their ground state (40 atoms, 16 k-points, further k-points of its own for the field's response): 34 s on 16 vCPUs (AMD EPYC).", "phono3py and FourPhonon, phonon Boltzmann transport with three-phonon scattering and randomly sampled four-phonon processes, after a fit of force constants to given forces (40 atoms, 105 three-phonon q-points): 6.9 min on 16 vCPUs (AMD EPYC).", "Together these used 5.9 vCPU-hours."]}}